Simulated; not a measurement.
{"formula": "CdIBr2", "space_group": "P-1", "property": "orbital make-up of the electronic states", "method": {"name": "r²SCAN+rVV10, with Löwdin's projections of the states", "program": "our DFT code", "known_error": "In our tests on 61 crystals, our DFT code and VASP agreed within 0.05 eV on a centre and 1 point on a share nine times in ten, but another choice of orbitals often changes a share by 10 to 60% of itself, and typically moves a centre by 0.1 eV, or by 0.3 for an early metal's d and 0.7 for a metal's p."}, "notes": ["Our DFT code projects the states on free atoms' orbitals, made orthogonal by Löwdin's method, and our own script averages over energy, so counts and shares are approximate.", "A shell's centre is the mean energy of the middle 80% of its filled states, over all its element's atoms, and its marks are the means around their 10% and 90% points. Its count includes its share of the bonds, so a formally empty shell has one too.", "In our tests against measurement (in arXiv:1505.05245 and arXiv:2007.11150), r²SCAN put the d states of Zn and Cd 1.6 to 3.2 eV too high.", "Energies are from the valence-band top, and states are counted down to −17 eV. A shell may have gaps between its marks, so its centre is a mean and needn't be a level. Weight in a distant band can pull a mark far out, and the centre too.", "The shares of the highest filled and the lowest empty state are means over any states that are degenerate with them. Those within 0.3 eV can differ, since a flatter band nearby can outweigh that state.", "The rest of the states lies in shells that aren't named, such as most elements' outer s, or in no orbital, as between the atoms. Most metals' empty p shells aren't projected on, so their neighbours' counts and shares take in part of that weight.", "These states are calculated without spin–orbit coupling, which would split Br 4p and I 5p."], "caution": "The crystal's structure or ground state is in some doubt; see the notes after the results.", "values": {"filled_shells": {"Cd 4d": {"electrons_per_atom": 10.0, "centre_eV": -8.28, "lower_mark_eV": -8.5, "upper_mark_eV": -8.1}, "I 5p": {"electrons_per_atom": 5.0, "centre_eV": -1.9, "lower_mark_eV": -4.1, "upper_mark_eV": -0.3}, "Br 4p": {"electrons_per_atom": 5.6, "centre_eV": -2.71, "lower_mark_eV": -4.6, "upper_mark_eV": -1.5}}, "shares_within_0.3_eV_of_the_valence_band_top_percent": {"I 5p": 98, "Br 4p": 1, "the rest": 1}, "shares_within_0.3_eV_of_the_conduction_band_bottom_percent": {"I 5p": 91, "Br 4p": 1, "the rest": 8}, "shares_of_the_highest_filled_state_percent": {"I 5p": 98, "Br 4p": 1}, "shares_of_the_lowest_empty_state_percent": {"I 5p": 90, "Br 4p": 1, "the rest": 10}}, "structure": {"cell": {"a": 4.072, "b": 6.729, "c": 10.227, "alpha": 97.69, "beta": 95.62, "gamma": 90.03}, "sites": [["Cd", "2i", 0.2484, 0.2499, 0.001], ["I", "2i", 0.1089, 0.8159, 0.515], ["Br", "2i", 0.214, 0.5513, 0.8433], ["Br", "2i", 0.2899, 0.9451, 0.1545]], "relaxed_in": "r²SCAN+rVV10", "starting_structure": "a calculated one from the Alexandria database"}, "ground_state": {"method": "r²SCAN+rVV10", "program": "our DFT code", "energy_above_hull_meV_per_atom": 60, "magnetic_order": "none"}, "notes_on_the_results": {"notes": ["The remaining notes are on the crystal's structure and ground state.", "At its size, the gap in r²SCAN+rVV10 is typically 20 to 40% too narrow, by our tests, and can be under half the real one."]}, "run_times": {"this_property": ["Our DFT code, r²SCAN+rVV10 single point with density of states (8 atoms, 72 k-points, 756-point k-mesh for the density of states): 65 s on 16 vCPUs (Intel Xeon)."]}}